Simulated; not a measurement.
{"fragment": "HCl", "formula": "HCl", "face": "Co(0001)", "about": "Part of a network of reactions for the thermal atomic layer deposition of Co on itself. The slab was cut from the crystal at rev-vdW-DF2's lattice (a = 2.478, c = 4.003 Å), and is 6.0 Å thick, with its lowest 50% of atoms held. It's a magnet in rev-vdW-DF2, with up to 1.7 μB on an atom, and the learned potentials that proposed its structures take no spin. In rev-vdW-DF2's tests of this slab with Cl, CO and an adatom, a finer k-mesh than the energies' moved an energy of adsorption by up to 0.02 eV (1.2%), a wider cell (where the site was the same) by 0.01 eV (0.7%), and more held layers by 0.02 eV (0.9%), where the percentages are of those energies' mean size. r²SCAN+rVV10 makes the clean slab a stronger magnet than rev-vdW-DF2 does (1.80 μB an atom against 1.67), and can stand apart on it: counted from CH₄ and H₂, it puts a C atom 0.67 eV higher, against at most 0.13 on the pure metals without spin.", "method": "Plane-wave PAW DFT. rev-vdW-DF2 made the structures and vibrations, from starts that learned potentials proposed, and r²SCAN+rVV10, optB88-vdW and RPBE are single points on those structures. optB88-vdW is close kin to rev-vdW-DF2, so their agreement shows little, and RPBE has no dispersion, so it binds large fragments too weakly. A star marks what is adsorbed. Each fragment is alone in its cell on a clean face, where a film that grows is crowded and rough. Energies are electronic, with no zero-point energy unless they say so. The slab is Co64, with its lowest 32 atoms held, in a cell of 0.85 nm² by 22.5 Å, with a dipole correction. Its k-mesh is 2×2 shifted for structures and 3×3 shifted for energies, which are extrapolated from a Gaussian smearing of 0.2 eV. Each energy had a search for lower electronic states. rev-vdW-DF2's also tested for a magnet, and the other methods have spin only where it found one. Free molecules and solids were relaxed in rev-vdW-DF2 too, in cells and meshes of their own, and each method has one cutoff for them and the slab. Atoms count as bonded within 1.22 times the sum of their covalent radii plus 0.1 Å, and hollows of different stacking aren't told apart. Wavenumbers are with the slab held still, so by the reduced mass the stretch of a bond to one of its atoms is too low, by up to about half where that atom is much the lighter.", "search": "The learned potential PET-MAD relaxed 32 starts, which were made by docking it at random sites. It then tried 16 changes to the lowest. Another learned potential relaxed 48 more starts. DFT relaxed 4 of the proposed structures.", "known_errors": ["Against 9 binding energies of H, O and small molecules on Ru, Rh and Ir, derived from measurements, the mean absolute error was 0.33 eV (29% of the mean size) in rev-vdW-DF2, 0.49 (43%) in r²SCAN+rVV10, 0.33 (29%) in optB88-vdW and 0.29 (25%) in RPBE. In rev-vdW-DF2, all of them were too strong. RPBE's error is mostly that of NH₃ and two alkanes, which it binds too weakly or not at all. In rev-vdW-DF2, 7 differences between them of over 0.2 eV (0.61 on average) were 25% off, and 100% had the right sign. So rev-vdW-DF2 missed our pass mark (0.2 eV and 25%, with differences under 50% off and 85% right in sign). Trends between faces are barely tested. No measured case had a halogen, a precursor or a large ligand, or was on Mo or a compound.", "A random 75 early fragments were searched again, about three times as hard and from another seed. In rev-vdW-DF2 that found a state over 0.1 eV lower (3% of a mean formation energy) in 6 of them, by at most 0.8 eV. The larger ones among them had had about 50 to 65 starts on PET-MAD, where later ones have 112."], "first_starts_that_became_something_else_on_PET-MAD": {"Cl* + H*": 27}, "adsorption_energy_eV": {"reaction": "HCl(g) → HCl*", "rev-vdW-DF2": -0.23, "r²SCAN+rVV10": -0.3, "optB88-vdW": -0.25, "RPBE": 0.18, "range": "0.48 eV, 200% of their mean size (0.07 eV without RPBE)", "signs": "differ, but only by RPBE's"}, "desorption": {"about": "Whole, by detailed balance with an ideal gas, assuming that every collision sticks with no barrier, on 15 sites a nm². It may react sooner. The adsorbate's atoms vibrate harmonically on a rigid slab, with imaginary modes and those under 50 cm⁻¹ raised to that, which understates the entropy of what is loosely bound.", "°C": [200, 300, 400], "rev-vdW-DF2_zero_point_change_on_adsorbing_eV": 0.02, "free_energy_of_adsorption_at_10_Pa_eV": {"rev-vdW-DF2": [0.7, 0.89, 1.07], "r²SCAN+rVV10": [0.63, 0.82, 1.0], "optB88-vdW": [0.68, 0.86, 1.04]}, "log10_rate_constant_per_s": {"rev-vdW-DF2": [11.6, 11.9, 12.1], "r²SCAN+rVV10": [10.9, 11.3, 11.5], "optB88-vdW": [11.3, 11.7, 11.9], "range": [0.7, 0.6, 0.6]}, "unbound_at_this_structure_or_too_weakly_bound_for_a_rate_in": ["RPBE"]}, "in_rev-vdW-DF2": {"bonded": "Cl to 1 Co", "bonds_to_the_slab_Å": {"Cl1–Co(s)": [2.63]}, "own_bonds_Å": {"Cl1–H2": 1.3}, "bader_charge_e": 0.01, "bader_charges_e": {"Cl1": -0.28, "H2": 0.29}, "work_function_eV": {"clean": 5.21, "with_it": 4.79}, "d_band_centre_of_the_bonded_atoms_when_clean_eV": -1.39, "moment_of_the_cell_μB": {"clean": 106.89, "with_it": 106.77}, "largest_move_of_a_slab_atom_Å": 0.07, "wavenumbers_cm-1": "36 42 71 113 226 2678", "structure_Å": "Cl1 0.00 0.00 2.70; H2 1.13 -0.65 2.69; Co(s) -0.10 0.06 0.07"}, "run_times": ["a search for a fragment's poses with the learned potential PET-MAD (66 atoms): 146 s on 16 vCPUs (AMD EPYC).", "relaxations with a learned potential, and not DFT (66 atoms): 5 s on one shared H100.", "rev-vdW-DF2 relaxation of a slab, 5 runs (64 to 66 atoms): 82 to 176 s each on 16 vCPUs (AMD EPYC, Intel Xeon).", "rev-vdW-DF2 single point on a slab, with a search for lower electronic states, 3 runs (64 to 66 atoms): 138 to 444 s each on 16 vCPUs (Intel Xeon).", "r²SCAN+rVV10 single point on a slab, with a search for lower electronic states, 2 runs (64 to 66 atoms): 241 to 335 s each on 16 vCPUs (AMD EPYC, Intel Xeon).", "optB88-vdW single point on a slab, with a search for lower electronic states, 2 runs (64 to 66 atoms): 277 to 355 s each on 16 vCPUs (Intel Xeon).", "RPBE single point on a slab, with a search for lower electronic states, 2 runs (64 to 66 atoms): 124 to 237 s each on 16 vCPUs (AMD EPYC, Intel Xeon).", "rev-vdW-DF2 force constants of an adsorbate by finite differences in the DFT code (66 atoms): 230 s on 16 vCPUs (AMD EPYC)."]}